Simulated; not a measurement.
{"formula": "CsTbSiS4", "space_group": "P2_12_12_1", "property": "surface energy and band edges", "of": {"face": "(0 1 0)", "termination": "half a plane of S, with S at 1.18 Å beneath it as cut"}, "method": {"name": "r²SCAN+rVV10 on a slab", "program": "our DFT code"}, "notes": ["The cut leaves half of one plane on each side, and a face that ends in a whole plane can have very different values.", "The cut breaks 7.2 Cs–S (3.50 to 3.80 Å) and 5.4 Tb–S (2.82 to 2.97 Å) bonds per nm², for the two new faces together.", "The slab is bare and stoichiometric. A learned potential (PET-OMat) chose its cut and starting positions, from which r²SCAN+rVV10 relaxed it, with its middle held.", "The remaining notes are on the crystal's structure and ground state.", "Tb is calculated as trivalent, with its 4f electrons held in the core, so their moment and levels are left out. Its PAW file is pslibrary's, regenerated with an added f projector that was set by agreement with VASP.", "The gap in r²SCAN+rVV10 is usually too narrow, but the 4f levels that are left out, above all Pr's and Tb's, can really lie inside a wide gap, and make the real one narrower still."], "caution": "Some of these results are doubtful; see the notes after them.", "structure": {"cell": {"a": 6.318, "b": 6.667, "c": 17.575}, "sites": [["Cs", "4a", -0.0016, 0.01, 0.0315], ["Tb", "4a", 0.2072, 0.5177, 0.7281], ["Si", "4a", 0.2102, 0.0196, 0.3337], ["S", "4a", 0.0547, 0.5153, 0.0945], ["S", "4a", 0.0666, 0.7477, 0.8544], ["S", "4a", 0.1043, 0.246, 0.8456], ["S", "4a", 0.111, 0.0722, 0.2202]], "relaxed_in": "r²SCAN+rVV10", "starting_structure": "a measured one from the Crystallography Open Database", "slab": {"atoms": 84, "thickness_A": 20.0, "surface_cell": {"a": 6.32, "b": 17.58, "gamma": 90.0}}}, "values": {"surface_energy_J_per_m2": null, "ionisation_energy_eV": null, "electron_affinity_eV": null}, "ground_state": {"method": "r²SCAN+rVV10", "program": "our DFT code", "energy_above_hull_meV_per_atom": 0, "magnetic_order_without_4f_moments": "none"}, "notes_on_the_results": {"notes": ["More than 3.5 Å below the face, neighbouring atoms move 0.5 Å against each other as the slab relaxes, so it may no longer be a piece of this crystal. So its figures are unreliable, and none is given as a value."], "on_the_method": {"known_error": "None applies, since it gives no value."}}, "run_times": {"this_property": ["The learned potential PET-OMat, first guess at the structure, which DFT may not use (28 atoms): 17 s on 4 vCPUs (Intel Xeon).", "The learned potential PET-OMat, screening and relaxations of candidate slabs, 4 runs: from 94 s (at most 128 atoms, 1 face) to 8.4 min (at most 128 atoms, 14 faces) on 16 vCPUs, summing to 22 min.", "Our DFT code, r²SCAN+rVV10 relaxation in a fixed cell, 7 runs (cell with vacuum): from 24 s (28 atoms, 9 k-points, 4 steps) to 2.0 min (84 atoms, 3 k-points, 7 steps) on 16 vCPUs (Intel Xeon), summing to 7.3 min.", "Our DFT code, r²SCAN+rVV10 single point, 10 runs: from 19 s (28 atoms, 12 k-points, cell with vacuum) to 3.7 min (84 atoms, 8 k-points, cell with vacuum) on 16 vCPUs (Intel Xeon), summing to 12 min.", "Our DFT code, r²SCAN+rVV10 single point, 2 runs (28 atoms): 28 s (4 k-points, cell with vacuum) and 42 s (24 k-points) on 4 vCPUs (Intel Xeon).", "Our DFT code, r²SCAN+rVV10 single point with band energies, 3 runs (cell with vacuum): from 1.8 min (56 atoms, 12 k-points, bands at 16 k-points) to 5.0 min (84 atoms, 8 k-points, bands at 14 k-points) on 16 vCPUs (Intel Xeon), summing to 12 min.", "Our DFT code, r²SCAN+rVV10 single point with band energies, 2 runs (28 atoms, bands at 1 k-point): 30 s (8 k-points) and 40 s (12 k-points) on 4 vCPUs (Intel Xeon).", "Our DFT code, HSE06 single point with band energies (28 atoms, 8 k-points, bands at 2 k-points): 3.1 min on 32 vCPUs (Intel Xeon).", "Our DFT code, HSE06 single point (28 atoms, 4 k-points, cell with vacuum): 2.7 min on 16 vCPUs (Intel Xeon).", "Our DFT code, HSE06 single point (56 atoms, 2 k-points, cell with vacuum): 33 min on 32 vCPUs (Intel Xeon).", "Together these used 34 vCPU-hours.", "These runs were for 4 cuts of its faces together."]}}